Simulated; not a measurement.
{"material": "amorphous C₅₆H₄₄ at 1.587 g/cm³", "family": "covalent amorphous films", "design": {"base": "C", "second": "H", "second_percent": 44, "third": null, "third_percent": 0, "fourth": null, "fourth_percent": 0, "packing": 66}, "nominal_atomic_percent": {"C": 56.0, "H": 44.0}, "method": "One cell of this glass, which learned potentials quenched from the melt and DFT then relaxed. One cell's values scatter about the glass's. Springs hindered gas molecules from forming while it was hot, and where there is Si they also hinder any O from bonding to C or H. The density is an input. So fast a quench leaves far more dangling bonds than a real film has, and the composition may really crystallise or unmix. VASP then calculated the cells in r²SCAN+rVV10 at one k-point, without spin. A cell counts as relaxed if no force is over 0.15 eV/Å. A learned potential proposes how the ions follow a strain or a field, and directions in which it slides are pinned. That can leave one cell's modulus a fifth too high. The moduli are Voigt's averages, an upper bound. Neighbours are counted within 0.4 Å of the sum of their covalent radii but not across four-membered rings, and their means are over the atoms other than hydrogen. The mean bond length averages each kind of bond's median, and leaves out bonds to hydrogen. The formation energy is from the elements' crystals and molecules, whose runs had their own cutoff and k-meshes, with no correction. The electrons' responses are plain r²SCAN's. The spectrum is of independent electrons on a finer mesh, with the empty bands raised by HSE06's shift. The index is at 633 nm, from ε∞ in a finite field, with that spectrum's dispersion. A defect's absorption can pull a cell's index below √ε∞.", "check_against_measurements": {"summary": "Against measurements on deposited films, at their measured densities, this method's mean error, and its root-mean-square error in a change, were: Young's modulus 15% high and 31% (9 cases, and 4 with no value); index 31% high and 76% (10 cases, and 7 with no value); dielectric constant κ 4% low and 23% (13 cases, and 1 with no value). Over amorphous materials of all sorts, they were 1% high and 2% for 50 bond lengths, and 1% high and 13% for 53 coordination numbers. The index did no better than predicting no change. No formation energy or thermal conductivity was compared.", "properties": {"Young's modulus": {"bar": "missed, with an error in a change of 31%, against a bar of 22% and 143% for predicting no change", "least_change_taken_as_resolved": "37%"}, "dielectric constant κ": {"bar": "missed, with an error in a change of 23%, against a bar of 15% and 40% for predicting no change", "least_change_taken_as_resolved": "27%"}, "mean bond length": {"bar": "missed, with an error in a change of 2.7% among films, against a bar of 2% and 22% for predicting no change", "least_change_taken_as_resolved": "4%"}, "mean coordination number": {"bar": "missed, with an error in a change of 13% (15% among films), against a bar of 10% and 69% for predicting no change", "least_change_taken_as_resolved": "17%"}}, "failed": {"refractive index": "an error in a change of 76%, against a bar of 3.5% and 18% for predicting no change"}}, "atoms_in_the_cell": {"C": 81, "H": 64}, "density_g_per_cm3": 1.587, "youngs_modulus_gpa": 73.717, "mean_coordination": 3.235, "mean_bond_length_angstrom": 1.442, "formation_energy_ev_per_atom": 0.093, "pressure_gpa": 3.356, "bulk_modulus_gpa": 61.97, "shear_modulus_gpa": 28.315, "failures": [], "structure_from_the_learned_potential": {"cubic_cell_side_angstrom": 10.277, "positions_angstrom": {"C": [[3.167, 4.908, 0.819], [9.881, 9.57, 3.643], [1.896, 0.74, 9.73], [6.598, 7.928, 2.821], [8.828, 3.386, 1.215], [3.423, 3.058, 3.304], [1.72, 8.225, 5.661], [2.31, 4.991, 7.833], [5.106, 7.071, 7.425], [3.253, 5.098, 4.551], [3.146, 5.605, 6.972], [1.357, 10.249, 0.537], [0.143, 9.656, 2.36], [10.185, 9.288, 7.9], [3.029, 1.819, 2.746], [6.716, 8.733, 8.367], [1.314, 1.963, 9.29], [1.061, 4.458, 7.337], [0.903, 3.134, 7.153], [9.65, 2.403, 0.558], [6.47, 9.738, 7.347], [4.801, 3.326, 7.921], [3.983, 7.824, 4.719], [7.926, 8.425, 2.59], [2.718, 0.233, 8.673], [0.747, 2.511, 4.745], [6.105, 5.111, 9.089], [6.637, 1.379, 5.102], [4.2, 9.286, 4.599], [0.5, 8.523, 9.121], [3.339, 6.205, 1.033], [10.052, 6.773, 4.996], [2.73, 7.395, 5.281], [1.213, 0.221, 1.958], [5.33, 2.307, 2.218], [9.047, 3.289, 5.995], [0.011, 0.267, 4.514], [1.764, 1.151, 2.88], [7.296, 0.836, 1.883], [4.536, 5.499, 4.133], [0.431, 9.243, 0.148], [7.419, 6.847, 4.894], [1.631, 2.171, 7.943], [8.542, 8.463, 1.366], [5.071, 2.383, 9.089], [6.281, 0.789, 7.554], [2.65, 3.973, 4.026], [5.305, 4.611, 3.38], [2.383, 7.082, 1.748], [9.858, 8.991, 1.25], [7.525, 9.008, 9.452], [1.183, 3.738, 4.018], [0.384, 2.791, 10.016], [8.782, 7.182, 4.286], [7.22, 6.827, 0.112], [6.302, 7.274, 3.969], [6.063, 1.702, 6.439], [4.92, 6.887, 4.315], [7.53, 3.279, 1.673], [2.519, 1.099, 7.455], [2.608, 5.941, 5.58], [4.243, 1.306, 2.066], [6.673, 2.17, 1.87], [8.407, 3.944, 7.166], [4.776, 3.393, 2.966], [5.411, 2.866, 6.63], [9.815, 8.334, 6.845], [6.246, 1.433, 8.904], [0.359, 7.788, 5.934], [5.157, 4.772, 8.174], [7.752, 8.089, 0.201], [3.532, 9.447, 8.729], [9.408, 4.76, 1.254], [8.694, 8.674, 3.846], [0.906, 1.307, 4.105], [6.149, 7.42, 8.29], [4.512, 5.828, 7.447], [6.51, 6.447, 9.261], [0.017, 2.805, 5.998], [4.336, 0.108, 1.455], [0.058, 7.073, 9.223]], "H": [[7.512, 0.437, 0.899], [3.5, 9.705, 1.458], [3.726, 3.321, 7.738], [0.914, 3.587, 2.966], [8.504, 5.034, 7.121], [0.652, 9.987, 7.542], [8.004, 9.972, 9.516], [2.659, 4.747, 8.828], [3.342, 9.748, 4.107], [2.049, 7.904, 1.115], [0.506, 6.569, 4.214], [4.295, 9.779, 5.571], [5.831, 8.055, 2.069], [9.423, 1.351, 0.647], [9.27, 6.918, 9.102], [2.849, 7.535, 2.623], [3.456, 1.45, 7.012], [3.644, 8.848, 9.62], [7.193, 1.969, 9.061], [4.186, 1.787, 9.279], [6.675, 0.118, 2.399], [9.817, 0.374, 5.483], [3.917, 4.32, 0.313], [8.85, 3.621, 8.107], [6.286, 4.945, 3.094], [0.571, 6.501, 8.462], [2.284, 4.382, 1.157], [8.802, 7.95, 6.887], [4.11, 9.185, 7.868], [5.233, 10.056, 0.958], [5.286, 3.531, 5.781], [4.678, 7.833, 6.803], [1.5, 6.537, 2.081], [0.363, 6.676, 10.187], [0.376, 5.125, 6.841], [8.25, 0.898, 2.409], [2.04, 0.556, 6.633], [0.628, 4.59, 4.377], [4.256, 6.667, 0.672], [8.49, 3.255, 5.064], [7.284, 7.318, 5.871], [9.321, 9.876, 8.186], [8.915, 5.379, 1.996], [8.82, 6.598, 3.365], [5.079, 9.504, 4.009], [7.344, 3.74, 7.181], [9.294, 5.255, 0.29], [5.23, 2.938, 10.008], [8.046, 9.16, 4.581], [1.563, 8.446, 8.894], [7.671, 1.047, 5.202], [6.175, 0.683, 9.68], [9.83, 5.818, 5.48], [7.372, 6.118, 0.906], [1.91, 9.288, 5.681], [7.336, 5.77, 5.084], [0.486, 3.849, 9.803], [6.091, 0.598, 4.585], [6.365, 9.373, 6.33], [7.078, 4.242, 1.846], [0.195, 4.739, 1.472], [1.568, 5.681, 5.633], [6.571, 4.36, 9.714], [6.614, 2.254, 4.461]]}}, "structure_relaxed_by_dft": {"cubic_cell_side_angstrom": 10.277, "positions_angstrom": {"C": [[3.131, 4.867, 0.842], [9.887, 9.571, 3.634], [1.843, 0.707, 9.711], [6.588, 7.94, 2.812], [8.868, 3.409, 1.272], [3.442, 3.06, 3.315], [1.699, 8.232, 5.684], [2.289, 5.066, 7.854], [5.103, 7.09, 7.402], [3.265, 5.091, 4.587], [3.118, 5.656, 6.973], [1.376, 10.216, 0.521], [0.155, 9.656, 2.343], [10.198, 9.227, 7.928], [3.024, 1.837, 2.706], [6.717, 8.735, 8.353], [1.374, 2.013, 9.341], [1.06, 4.49, 7.353], [0.919, 3.164, 7.182], [9.711, 2.447, 0.607], [6.479, 9.741, 7.324], [4.769, 3.335, 7.884], [3.963, 7.845, 4.71], [7.929, 8.427, 2.568], [2.626, 0.187, 8.614], [0.76, 2.518, 4.753], [6.067, 5.116, 9.084], [6.644, 1.376, 5.084], [4.16, 9.314, 4.572], [0.529, 8.415, 9.123], [3.384, 6.161, 1.0], [10.034, 6.765, 4.991], [2.714, 7.418, 5.271], [1.191, 0.235, 1.937], [5.347, 2.324, 2.204], [9.047, 3.244, 6.042], [0.022, 0.265, 4.501], [1.762, 1.175, 2.858], [7.304, 0.824, 1.837], [4.547, 5.5, 4.18], [0.496, 9.129, 0.149], [7.4, 6.853, 4.897], [1.64, 2.205, 7.983], [8.554, 8.444, 1.352], [5.026, 2.387, 9.055], [6.26, 0.79, 7.532], [2.667, 3.963, 4.054], [5.305, 4.634, 3.387], [2.502, 7.096, 1.743], [9.894, 8.946, 1.231], [7.527, 9.011, 9.439], [1.194, 3.746, 4.021], [0.494, 2.856, 10.129], [8.764, 7.183, 4.285], [7.201, 6.829, 0.107], [6.285, 7.29, 3.961], [6.043, 1.702, 6.415], [4.91, 6.904, 4.331], [7.568, 3.279, 1.735], [2.466, 1.099, 7.431], [2.59, 5.96, 5.572], [4.253, 1.325, 2.027], [6.693, 2.171, 1.87], [8.406, 3.908, 7.217], [4.783, 3.415, 2.967], [5.395, 2.872, 6.6], [9.787, 8.304, 6.862], [6.201, 1.43, 8.888], [0.337, 7.775, 5.944], [5.128, 4.783, 8.151], [7.747, 8.087, 0.192], [3.491, 9.446, 8.704], [9.411, 4.806, 1.309], [8.688, 8.679, 3.835], [0.918, 1.322, 4.092], [6.145, 7.426, 8.277], [4.501, 5.852, 7.427], [6.484, 6.45, 9.254], [0.037, 2.802, 6.022], [4.365, 0.123, 1.425], [0.065, 6.974, 9.234]], "H": [[7.502, 0.437, 0.841], [3.517, 9.73, 1.384], [3.692, 3.332, 7.691], [0.933, 3.593, 2.965], [8.486, 5.004, 7.152], [0.698, 9.894, 7.565], [8.019, 9.971, 9.498], [2.64, 4.847, 8.858], [3.315, 9.757, 4.036], [2.147, 7.901, 1.095], [0.49, 6.588, 4.199], [4.208, 9.821, 5.547], [5.813, 8.087, 2.064], [9.461, 1.393, 0.642], [9.27, 6.856, 9.339], [3.031, 7.573, 2.573], [3.428, 1.428, 7.018], [3.597, 8.849, 9.603], [7.151, 1.96, 9.066], [4.135, 1.791, 9.234], [6.672, 0.11, 2.353], [9.824, 0.382, 5.472], [3.807, 4.207, 0.311], [8.87, 3.617, 8.164], [6.26, 5.009, 3.059], [0.367, 6.44, 8.342], [2.249, 4.405, 1.273], [8.772, 7.922, 6.92], [4.13, 9.219, 7.871], [5.281, 10.053, 0.973], [5.3, 3.552, 5.756], [4.671, 7.863, 6.792], [1.622, 6.585, 2.148], [0.57, 6.512, 10.084], [0.378, 5.129, 6.814], [8.266, 0.869, 2.356], [1.954, 0.642, 6.577], [0.641, 4.607, 4.375], [4.292, 6.578, 0.561], [8.479, 3.212, 5.114], [7.258, 7.326, 5.876], [9.371, 9.857, 8.247], [8.863, 5.421, 2.02], [8.791, 6.589, 3.367], [5.058, 9.539, 4.01], [7.346, 3.69, 7.252], [9.331, 5.279, 0.33], [5.178, 2.944, 9.977], [8.038, 9.182, 4.56], [1.581, 8.313, 8.847], [7.677, 1.036, 5.201], [6.118, 0.667, 9.657], [9.818, 5.797, 5.46], [7.363, 6.107, 0.891], [1.872, 9.3, 5.738], [7.307, 5.772, 5.084], [0.657, 3.921, 10.002], [6.103, 0.589, 4.562], [6.418, 9.377, 6.3], [7.124, 4.238, 1.941], [0.188, 4.837, 1.587], [1.548, 5.698, 5.608], [6.51, 4.364, 9.732], [6.635, 2.251, 4.439]]}}, "run_times": ["melt and quenches on learned NEPs in LAMMPS, and an anneal on PET-MAD-S 1.6, 6 runs (145 to 146 atoms): 10,347 to 11,283 s each on 4 vCPUs (AMD EPYC).", "r²SCAN+rVV10 relaxation in VASP, 6 runs (145 to 146 atoms): 604 to 2,866 s each on 16 vCPUs (AMD EPYC).", "r²SCAN response to a field in VASP, with no result, 3 runs: 56 to 76 s each on 16 vCPUs (AMD EPYC, Intel Xeon).", "r²SCAN+rVV10 elastic constants in VASP, 6 runs (145 to 146 atoms): 811 to 1,152 s each on 16 vCPUs (AMD EPYC).", "HSE06 levels in VASP, 4 runs (145 to 146 atoms): 75 to 503 s each on 16 vCPUs (AMD EPYC).", "r²SCAN optical spectrum in VASP, 4 runs (145 to 146 atoms): 365 to 420 s each on 16 vCPUs (AMD EPYC).", "r²SCAN response to a field in VASP (146 atoms): 817 s on 16 vCPUs (AMD EPYC).", "r²SCAN+rVV10 force constants in VASP (146 atoms): 569 s on 16 vCPUs (AMD EPYC)."]}